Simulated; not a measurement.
{"series": "Knocking atoms off bare Si(100), with buckled dimers (p(2×2)), then modified (added H: 8 in the cell, or 6.8 per nm²), along the normal", "what_changes": "the kicked atoms", "about": "These values are gathered from the members' own records, and the series may have further members that aren't given here. A pair of members is compared in the methods that have both. The methods disagree on it if two put it in opposite orders, each by more than any stated margin, and it's otherwise too close to tell if one is within that margin. Signs are counted likewise. A percentage is null where the mean size is within the margin. Agreement between methods doesn't show that they're right.", "quantities": [{"quantity": "the least kick that takes it off, in eV", "methods_and_checks": ["Molecular dynamics in r²SCAN in VASP, on few k-points, with each threshold found to within 3%. Where surfaces are compared, each has one site, chosen for its few bonds to the host, and beside a foreign atom if any is. It needn't be the easiest site. A group's atoms all get the same velocity, and the threshold for a recoil of just one of them could be quite different. A sample was searched again in other functionals. Three thresholds in r²SCAN were checked against electron-beam damage. A threshold's largest part is the energy to free an atom, which was checked by 24 elements' cohesive energies, without zero-point or spin–orbit terms. In r²SCAN those are a mean of 0.36 eV (6%) off, and the differences between elements 0.51 eV (25%), of which 94% have the right sign. The three thresholds meet the marks that were set beforehand, but those differences miss theirs, of 20%, so a comparison between elemental solids is rough."], "members": [{"member": "H from atom 72, with 1 bond to Si", "r²SCAN": 3.61}, {"member": "SiH from atom 64, with 3 bonds to Si", "r²SCAN": 9.38}]}, {"quantity": "the frozen removal energy, in eV", "methods_and_checks": ["In VASP, on few k-points. The energy to take the kicked atoms far away with every atom frozen, theirs and the slab's, as single points on the r²SCAN structure. The slab and the free atoms are each neutral, and each the lowest that a few starting spins led to. The other methods start from r²SCAN's electronic states, and only rVV10 has long-range dispersion. Nothing relaxes, so it's more than a desorption energy. It can't be measured."], "members": [{"member": "H from atom 72, with 1 bond to Si", "r²SCAN": 3.51, "r²SCAN+rVV10": 3.52, "PBEsol": 3.51, "RPBE": 3.35, "HSE06": 3.49}, {"member": "SiH from atom 64, with 3 bonds to Si", "r²SCAN": 7.1, "r²SCAN+rVV10": 7.25, "PBEsol": 7.16, "RPBE": 6.42, "HSE06": 7.18}], "agreement": {"margin": 0.1, "all methods": {"on_each_member's_sign": {"agree": 2, "disagree": 0}, "on_each_pair's_order": {"agree": 1, "disagree": 0}}, "r²SCAN+rVV10 against r²SCAN": {"on_each_member's_sign": {"agree": 2, "disagree": 0}, "on_each_pair's_order": {"agree": 1, "disagree": 0}, "mean_difference": 0.08, "mean_absolute_difference_as_percent_of_the_mean_size": 1.5, "mean_absolute_difference_in_changes_between_members_as_percent_of_their_mean_size": 3.9}, "PBEsol against r²SCAN": {"on_each_member's_sign": {"agree": 2, "disagree": 0}, "on_each_pair's_order": {"agree": 1, "disagree": 0}, "mean_difference": 0.03, "mean_absolute_difference_as_percent_of_the_mean_size": 0.6, "mean_absolute_difference_in_changes_between_members_as_percent_of_their_mean_size": 1.7}, "RPBE against r²SCAN": {"on_each_member's_sign": {"agree": 2, "disagree": 0}, "on_each_pair's_order": {"agree": 1, "disagree": 0}, "mean_difference": -0.42, "mean_absolute_difference_as_percent_of_the_mean_size": 7.9, "mean_absolute_difference_in_changes_between_members_as_percent_of_their_mean_size": 14.5}, "HSE06 against r²SCAN": {"on_each_member's_sign": {"agree": 2, "disagree": 0}, "on_each_pair's_order": {"agree": 1, "disagree": 0}, "mean_difference": 0.03, "mean_absolute_difference_as_percent_of_the_mean_size": 0.9, "mean_absolute_difference_in_changes_between_members_as_percent_of_their_mean_size": 2.8}}}]}